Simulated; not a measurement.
{"formula": "Ce4C4Br3", "space_group": "P-1", "property": "a calculation that gave no result", "of": {"calculation": "a calculation under pressure"}, "method": {"name": "a calculation under pressure, for the crystal as relaxed in r²SCAN", "program": "The DFT code for the ground state"}, "notes": ["The remaining notes are on the crystal's structure and ground state.", "r²SCAN leaves the 4f electron of trivalent Ce at the Fermi level, which can make an insulator a metal. A partly filled 4f shell has several states in r²SCAN, and a calculation can end in one that is up to 0.1 eV per atom above the lowest.", "r²SCAN can give a metal moments that are too large, or that the real one lacks, and can choose the wrong order."], "structure": {"cell": {"a": 4.198, "b": 11.093, "c": 11.292, "alpha": 102.46, "beta": 90.04, "gamma": 94.76}, "sites": [["Ce", "2i", 0.0224, 0.0234, 0.2628], ["Ce", "2i", 0.2432, 0.3649, 0.3308], ["Ce", "2i", 0.3715, 0.8233, 0.9355], ["Ce", "2i", 0.3816, 0.8282, 0.4822], ["C", "2i", 0.1275, 0.0363, 0.0219], ["C", "2i", 0.1328, 0.0381, 0.4996], ["C", "2i", 0.2383, 0.7624, 0.6929], ["C", "2i", 0.4959, 0.1539, 0.2866], ["Br", "2i", 0.1966, 0.3885, 0.0775], ["Br", "2i", 0.1953, 0.4026, 0.6095], ["Br", "2i", 0.4274, 0.7993, 0.2043]], "relaxed_in": "r²SCAN", "starting_structure": "a calculated one from the Materials Project"}, "ground_state": {"method": "r²SCAN", "program": "dft", "energy_above_hull_meV_per_atom": 12, "magnetic_order": "antiferromagnetic"}, "notes_on_the_results": {"notes": ["A strained cell's calculation didn't finish."]}, "run_times": {"this_calculation": ["r²SCAN relaxation in a fixed cell, with its SCF unconverged, 4 runs (44 atoms, 96 k-points, spin-polarised): 17 to 45 min each on 16 vCPUs (Intel Xeon), summing to 1.7 h.", "r²SCAN relaxation in a fixed cell, 2 runs (44 atoms, 96 k-points, spin-polarised): 2.9 h (5 steps) and 4.0 h (10 steps) on 32 vCPUs.", "r²SCAN relaxation in a fixed cell, out of memory (44 atoms, 96 k-points, spin-polarised): 3 s on 32 vCPUs (Intel Xeon).", "Together these used 248 vCPU-hours."]}}